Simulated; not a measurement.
{"formula": "AgZn3InS5", "space_group": "P1", "property": "point defect", "of": {"defect": "Li on Zn's site", "site": ["Zn", "1a", 0.4966, 0.3366, 0.0077]}, "method": {"name": "HSE06 supercell at one k-point, with the atoms held where r²SCAN left them after a search in PBEsol, and corrected for its size", "program": "VASP 6.6.1, with our DFT code for the band gap and the permittivities, and pydefect 0.10.1 for the correction", "known_error": "Only two deep acceptors' levels were checked, which were 0.06 and 0.13 eV deeper than measured; it binds localised holes less deeply than our study in r²SCAN, by up to 2 eV in the widest gaps."}, "notes": ["Only the nearest neighbours are listed, so longer bonds may be left out.", "The remaining notes are on the crystal's structure and ground state.", "r²SCAN puts Cu's and Ag's filled d levels too high, so such a compound's gap is typically 0.6 to 1.1 eV too narrow, and can close."], "caution": "Some of these results are doubtful; see the notes after them.", "structure": {"cell": {"a": 6.433, "b": 6.788, "c": 10.397, "alpha": 70.84, "beta": 89.95, "gamma": 89.91}, "sites": [["Ag", "1a", 0, 0, 0], ["Ag", "1a", 0.498, 0.5224, 0.6046], ["Zn", "1a", 0.0013, 0.1942, 0.5921], ["Zn", "1a", 0.4951, 0.9396, 0.7926], ["Zn", "1a", 0.4966, 0.3366, 0.0077], ["Zn", "1a", 0.496, 0.1272, 0.4069], ["Zn", "1a", 0.9893, 0.3921, 0.2111], ["Zn", "1a", 0.9945, 0.8012, 0.4052], ["In", "1a", 0.4966, 0.7371, 0.1987], ["In", "1a", 0.9962, 0.603, 0.803], ["S", "1a", 0.3585, 0.8151, 0.3969], ["S", "1a", 0.3602, 0.1768, 0.5982], ["S", "1a", 0.3605, 0.3867, 0.2072], ["S", "1a", 0.3802, 0.6019, 0.8181], ["S", "1a", 0.3932, 0.0177, 0.9891], ["S", "1a", 0.8579, 0.9498, 0.785], ["S", "1a", 0.8591, 0.3456, 0.0143], ["S", "1a", 0.8622, 0.1266, 0.4004], ["S", "1a", 0.8807, 0.7168, 0.2165], ["S", "1a", 0.8926, 0.5239, 0.596]], "relaxed_in": "r²SCAN", "starting_structure": "a calculated one from the Materials Project"}, "values": {"host_band_gap_eV": 2.41, "stable_charges": [0, -1], "further_charges_may_be_stable": true, "transition_levels": [{"charges": "0/-1", "above_valence_band_eV": 0.12, "below_conduction_band_eV": 2.29, "kind": "shallow acceptor"}]}, "ground_state": {"method": "r²SCAN", "program": "our DFT code", "energy_above_hull_meV_per_atom": 15, "magnetic_order": "none"}, "notes_on_the_results": {"notes": ["Charges from +3 to −1 were calculated, in a supercell of 80 atoms whose images lie 12.2 Å apart. There, at one mean-value k-point, away from Γ, VASP relaxed 17 defect structures with PBEsol, and then, with r²SCAN, the best at each charge that the defect held. A relaxation stops, often at its first step in the second functional, once it is predicted to gain under 4 meV more in the first or 8 meV in the second, and that gain is counted. One that runs out of steps may have up to 50 meV left. The size correction (after Kumagai and Oba) uses a static permittivity of 8.7 to 9.1 by axis. Of three sites it is on the one that is lowest at a charge of −1, by 0.19 and 0.19 eV in PBEsol. Its other charges were started only there, and on another site its levels may differ. Of the six sites that Zn has, only three were calculated.", "VASP then ran HSE06 on two of the defect's structures and on the perfect cell, with the atoms held. Those are the states that were stable in r²SCAN or might become so, and the hybrid hasn't tested any other charge. The valence-band top is the perfect cell's highest level, moved by r²SCAN's step from its k-point to the true top, and the gap of 2.4 eV is HSE06's by our DFT code.", "As the Fermi level rises through the gap, the defect's charge goes from 0 to −1. (0/−1) is shallow: no deeper state of its hole was found, and a hydrogen-like model with a calculated band mass of 0.71 free-electron masses binds it by roughly 0.12 eV. No positive state was found to be stable in the gap (but no starting structure put a second hole into the first one's distortion).", "Counting from the valence-band top, the study from r²SCAN's energies, in the same gap, has (0/−1) at 0.26 eV. That study's energy at a charge of 0 isn't plain r²SCAN's, whose self-interaction tends to spread a carrier. The trapped hole's energy is taken from its orbital, as calculated in the same structure without that carrier.", "At a charge of −1, it has 4 S at 2.36 to 2.42 Å, where Zn had 4 S at 2.31 to 2.38 Å.", "A shallow level's depth isn't the hybrid's own, since the model takes its mass and permittivity from the study in r²SCAN. HSE06 often makes so wide a gap too narrow, by a few tenths of an eV or, in the widest, by over 2 eV, so levels may lie further from one edge or both than is given, and one just inside the true gap may be missed."]}, "run_times": {"this_property": ["Our DFT code, r²SCAN single point (20 atoms, 24 k-points): 15 s on 4 vCPUs (AMD EPYC).", "Our DFT code, HSE06 single point (20 atoms, 24 k-points): 79 s on 32 vCPUs (AMD EPYC).", "Our DFT code, r²SCAN single point with band energies (20 atoms, 54 k-points, bands at 4 k-points): 31 s on 4 vCPUs (AMD EPYC).", "Our DFT code, r²SCAN DFPT Γ-point phonons, permittivity and Born charges with their ground state (20 atoms, 36 k-points, further k-points of its own for the field's response): 11 s on one H100 GPU.", "pydefect, finite-size charge corrections, 25 runs: 1 to 2 s each on 4 vCPUs (AMD EPYC), summing to 49 s.", "Its runs, timed or not, include those on the perfect crystal, and the semilocal search for the defect's structures."]}}